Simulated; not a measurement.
{"formula": "Sr2SnN", "space_group": "Cmcm", "property": "plasma frequency and Fermi velocity", "method": {"name": "r²SCAN+rVV10", "program": "The DFT code and BoltzTraP2 26.3.1", "known_error": "In our tests on 28 metals, its plasma frequencies missed the measured ones by 13% in the median and were mostly too high, most of all in the magnets Fe and FeSn, at 1.7 and 2.6 times the measured."}, "notes": ["BoltzTraP2 interpolated the bands from 8957 irreducible k-points. The sums over the Fermi surface are at 300 K, without spin–orbit coupling. The plasma frequency is Drude's, unscreened. All electrons are taken to have one mean free path λ, which isn't calculated. Correlations that make electrons heavier are left out."], "structure": {"cell": {"a": 3.736, "b": 20.797, "c": 5.19}, "sites": [["Sr", "4c", 0, 0.1142, 0.25], ["Sr", "4c", 0, 0.2834, 0.25], ["Sn", "4c", 0, 0.4602, 0.25], ["N", "4c", 0, 0.6967, 0.25]], "relaxed_in": "r²SCAN+rVV10", "starting_structure": "a calculated one from the Alexandria database"}, "values": {"plasma_frequency_eV": 3.72, "rms_fermi_velocity_1e5_m_per_s": 7.65, "resistivity_times_mean_free_path_1e-16_ohm_m2": 31.6, "lowest_plasma_frequency_eV": 0.44, "highest_plasma_frequency_eV": 5.83, "resistivity_times_mean_free_path_along_best_axis_1e-16_ohm_m2": 14.5, "resistivity_times_mean_free_path_along_worst_axis_1e-16_ohm_m2": null}, "ground_state": {"method": "r²SCAN+rVV10", "program": "dft", "energy_above_hull_meV_per_atom": 78, "magnetic_order": "none"}, "notes_on_the_results": {"notes": ["The plasma frequency is 5.83 eV along a, 2.72 along c and 0.44 along b, with a root mean square of 3.72. On their own k-mesh, these sums have 0.23 states per eV and atom at the Fermi level.", "The resistivity times λ is 14.5 × 10⁻¹⁶ Ω m² along a, 39.6 along c and 1200 along b, with a harmonic mean of 31.6. A product of over 999 isn't given as a value, since it is only rough, and the k-mesh's noise can make it far too low."]}, "run_times": {"this_property": ["r²SCAN+rVV10 single point with band energies, 15 runs (8 atoms, 288 k-points): from 7 s (bands at 320 k-points) to 55 s (bands at 2,239 k-points) on 16 vCPUs, summing to 5.8 min.", "BoltzTraP2, band interpolation and Boltzmann transport, 4 runs (8 atoms): from 5 s (4 bands, 81 irreducible k-points) to 9 s (5 bands, 1,224 irreducible k-points) on 4 vCPUs (AMD EPYC), summing to 25 s.", "BoltzTraP2, band interpolation and Boltzmann transport, 2 runs (8 atoms, 5 bands): 46 s (3,360 irreducible k-points) and 5.1 min (8,957 irreducible k-points) on 32 vCPUs (AMD EPYC).", "Together these used 4.7 vCPU-hours."]}}